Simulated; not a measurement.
{"formula": "SrCa2Y", "space_group": "P4/mmm", "property": "magnetic ground state among collinear orders", "method": {"name": "r²SCAN", "program": "dft", "known_error": "On metals with no moment on V to Ni or in an f shell in our tests, it told rightly whether a magnet has a net moment or is an antiferromagnet in 4 of 7, gave moments to 7 of 18 that have no magnetic order, and made weak magnets' moments several times too large. Its competing phases and elements may have used any of our builds. Put on one zero, their energies agreed within 0.13 meV per atom in nine of ten, but about one magnetic run in fifty ended in another state."}, "notes": ["The moments are spins alone, and a site's is that within a sphere whose radius is about 0.4 of its atom's shortest bond.", "The polarisation is averaged over about 0.1 eV.", "r²SCAN can give a metal moments that are too large, or that the real one lacks, and can choose the wrong order."], "caution": "Some of these results are doubtful; see the notes after them.", "values": {"magnetic_order": "ferromagnetic", "kind_of_order_is_decided_in_this_method": false, "net_moment_μB_per_formula_unit": 0.66, "magnetisation_T": 0.045, "site_moments_μB": {"Sr": -0.07, "Ca": 0.06, "Y": 0.45}, "spin_polarisation_at_fermi_level_percent": 22, "list_of_orders": [{"order": "parallel spins", "energy_meV_per_magnetic_atom": 0}, {"order": "spins opposed in 1/4 of the Y–Y pairs at 3.95 Å and none at 11.01 Å", "energy_meV_per_magnetic_atom": 0.8}, {"order": "spins opposed in none of the Y–Y pairs at 3.95 Å and all at 11.01 Å", "energy_meV_per_magnetic_atom": 2.9}, {"order": "spins opposed in half of the Y–Y pairs at 3.95 Å and none at 11.01 Å", "energy_meV_per_magnetic_atom": 46}]}, "structure": {"cell": {"a": 3.97, "c": 10.935}, "sites": [["Sr", "1a", 0, 0, 0], ["Ca", "2h", 0.5, 0.5, 0.2772], ["Y", "1b", 0, 0, 0.5]], "relaxed_in": "r²SCAN", "starting_structure": "a calculated one from the Alexandria database"}, "ground_state": {"method": "r²SCAN", "program": "dft", "energy_above_hull_meV_per_atom": 100}, "notes_on_the_results": {"notes": ["By their coarse meshes of k-points, the list's energies can be several meV off.", "The magnetic order is undecided, since the lowest states are too close to rank with confidence. One of them has opposed spins and no net moment, and the values are for another.", "This is the lowest state found from eight collinear starts. The list's distances and energies, per Y, are from rougher runs with fewer k-points, on the structure to which parallel spins first relaxed. With the two compared states relaxed and with the full k-points, the best other state lies 0.5 meV per Y higher. The list leaves out further states, from +54 up.", "Parallel spins gain 7.7 meV per Y by a distortion that changes the crystal's symmetry, to which an opposed order led, and the comparison allows for that.", "A distortion to a lower symmetry shifts atoms by up to 0.08 Å, which is averaged out in the structure that is given."]}}